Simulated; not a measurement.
{"step": "CO2* → CO* + O*", "covered_by": "CO*, 6 in the cell, or 6.0 a nm²", "face": "Rh(111)", "about": "Part of a network of reactions for the thermal atomic layer deposition of Rh on itself. The slab was cut from the crystal at rev-vdW-DF2's lattice (a = 3.811 Å), and is 6.6 Å thick, with its lowest 50% of atoms held. In rev-vdW-DF2's tests of this slab with Cl, CO and an adatom, a finer k-mesh than the energies' moved an energy of adsorption by up to 0.01 eV (0.6%), a wider cell (where the site was the same) by 0.04 eV (2.1%), and more held layers by 0.06 eV (3.0%), where the percentages are of those energies' mean size. The clean slab has no moment in rev-vdW-DF2, but r²SCAN+rVV10 has a magnetic state that is 3 meV an atom lower, which isn't used.", "method": "Plane-wave PAW DFT in our DFT code. rev-vdW-DF2 made the structures and vibrations, from starts that learned potentials proposed, and r²SCAN+rVV10, optB88-vdW and RPBE are single points on those structures. optB88-vdW is close kin to rev-vdW-DF2, so their agreement shows little. RPBE has no dispersion, so it binds large fragments too weakly, to the slab and to each other. A star marks what is adsorbed. Energies are electronic, with no zero-point energy unless they say so. PET-MAD ran with D3 dispersion. The slab is Rh64, with its lowest 32 atoms held, in a cell of 1.01 nm² by 22.5 Å, with a dipole correction. Its k-mesh is 2×2 shifted for structures and 3×3 shifted for energies, which are extrapolated from a Gaussian smearing of 0.2 eV. Each energy had a search for lower electronic states. rev-vdW-DF2's also tested for a magnet, and the other methods have spin only where it found one. In a bond or a structure the slab's atoms are marked (s) and the layer's (l), and z is from the slab's highest atom under the layer alone. Atoms count as bonded within 1.22 times the sum of their covalent radii plus 0.1 Å, and hollows of different stacking aren't told apart. Wavenumbers are with the slab held still, so by the reduced mass the stretch of a bond to one of its atoms is too low, by up to about half where that atom is much the lighter. The layer is held still too, so the stretch of a heavy atom's bond to one of its light atoms can be several times too low. The layer's copies are spectators, and whatever the equation names is added to them. Every structure has that same count, which stay whole on the slab but are arranged anew, and its energy is taken against the layer alone, as its own search arranged it, which needn't be the lowest way. What is added can squeeze the spectators into the rest of a small cell, which can cost more than on a wide face at this coverage. Only a metal atom that is added, bare or in a complex, may bond to spectators, and not if one of its ligands is their like. Any other bond to one counts as another species, and so as another step. Whether such a layer would form, or last at a process's temperature, isn't tested here. Each reactant and product is at its lowest found, in a cell of its own with the whole layer.", "the_layer_alone_in_rev-vdW-DF2": {"copies_by_their_bonds": {"C to 3 Rh": 6}}, "search": "The learned potential PET-MAD began 18 scans and 40 guesses with the bonds half made, tried tops in 64 further arrangements of the spectators, and refined the lowest. DFT tried 3 of its lowest paths, and a lower one may exist. Moves between sites, of the spectators too, are taken to be faster than the step.", "known_errors": ["Against 15 barriers of small molecules on Ru, Rh, Ir and NiAl, derived from measurements (three are those of functionals that match molecular beams, one of them RPBE), the mean absolute error was 0.41 eV (46% of the mean size) in rev-vdW-DF2, 0.50 (55%) in r²SCAN+rVV10, 0.35 (39%) in optB88-vdW and 0.16 (18%) in RPBE. On average rev-vdW-DF2 put the 7 from the gas 0.56 eV (77%) too low, the 5 splittings on the surface 0.29 eV (31%) too low and the 3 recombinations 0.28 eV (22%) too high. In rev-vdW-DF2, 29 differences between them of over 0.2 eV (0.87 on average) were 58% off, and 86% had the right sign. So rev-vdW-DF2 missed our pass mark (0.2 eV and 25%, with differences under 50% off and 85% right in sign). RPBE met it. Trends between faces are barely tested. No measured case had a halogen, a precursor or a large ligand, or was on Mo or a silicide.", "That check is of clean faces. Among spectators only two values were checked, water's binding among O on Ru and CO's barrier to burning among O on Rh (with 0.44 of a layer, against the measured 0.5), and the mean absolute error was 0.18 eV (20% of the mean size) in rev-vdW-DF2, 0.33 (37%) in r²SCAN+rVV10, 0.18 (21%) in optB88-vdW and 0.27 (30%) in RPBE. These are too few for a pass.", "A lower arrangement may exist. A fragment that is no step's reactant has seldom had such a start.", "Of 161 random states and tops on covered faces, a search twice as long from another seed found one lower by over 0.1 eV for 29 (18%), by 1.12 eV at most, and only a higher one for 25. It found one for 1 of the 2 that had none.", "In 14 random cases with no spin in the narrower cells, VASP's r²SCAN+rVV10 gave the saddles' heights over their two ends within 0.008 eV of this program's on average (1.0% of their mean size), and 0.04 eV at worst."], "outcome": "The top is a saddle that was converged on DFT's forces, with a negative curvature along its mode. DFT relaxations from its two sides gave the structures before and after it. Those could stop at 0.05 eV/Å, so either may be a shelf and no true minimum.", "top_above_the_reactants_eV": {"covered": {"rev-vdW-DF2": 0.87, "r²SCAN+rVV10": 0.87, "optB88-vdW": 0.9, "RPBE": 1.31, "range": "0.44 eV, 45% of their mean size (0.03 eV without RPBE)"}, "clean": {"rev-vdW-DF2": 0.49, "r²SCAN+rVV10": 0.42, "optB88-vdW": 0.53, "RPBE": 0.98}}, "top_above_the_free_molecule_eV": {"covered": {"rev-vdW-DF2": 0.56, "r²SCAN+rVV10": 0.41, "optB88-vdW": 0.51, "RPBE": 1.45, "range": "1.04 eV, 142% of their mean size (0.15 eV without RPBE)", "signs": "agree"}, "clean": {"rev-vdW-DF2": 0.31, "r²SCAN+rVV10": 0.15, "optB88-vdW": 0.3, "RPBE": 1.08}}, "top_above_the_products_eV": {"covered": {"rev-vdW-DF2": 1.16, "r²SCAN+rVV10": 1.25, "optB88-vdW": 1.16, "RPBE": 1.16, "range": "0.09 eV, 8% of their mean size (0.09 eV without RPBE)"}, "clean": {"rev-vdW-DF2": 1.43, "r²SCAN+rVV10": 1.54, "optB88-vdW": 1.39, "RPBE": 1.36}}, "reaction_energy_eV": {"covered": {"rev-vdW-DF2": -0.29, "r²SCAN+rVV10": -0.38, "optB88-vdW": -0.26, "RPBE": 0.15, "range": "0.53 eV, 196% of their mean size (0.12 eV without RPBE)", "signs": "differ, but only by RPBE's"}, "clean": {"rev-vdW-DF2": -0.95, "r²SCAN+rVV10": -1.12, "optB88-vdW": -0.86, "RPBE": -0.38}}, "rise_of_the_top_from_the_clean_face_eV": {"rev-vdW-DF2": 0.24, "r²SCAN+rVV10": 0.26, "optB88-vdW": 0.21, "RPBE": 0.37, "range": "0.16 eV, 59% of their mean size (0.05 eV without RPBE)", "signs": "agree"}, "rates": {"about": "By transition-state theory, at kT/h over the highest in free energy of the top and the two sides, with no tunnelling, diffusion or count of equivalent paths. Where two fragments meet, a constant is per site, and is to be multiplied by both coverages. The adsorbate's atoms vibrate harmonically on a rigid slab, with imaginary modes and those under 50 cm⁻¹ raised to that, which understates the entropy of what is loosely bound. They leave out the layer's own vibrations and the entropy of its arrangements.", "°C": [200, 300, 400], "forward": {"rev-vdW-DF2_zero_point_change_to_the_top_eV": -0.07, "rev-vdW-DF2_prefactor_over_the_top_at_300_°C_per_s": "1.8e+11", "log10_rate_constant_per_s": {"rev-vdW-DF2": [2.7, 4.2, 5.3], "r²SCAN+rVV10": [2.7, 4.2, 5.3], "optB88-vdW": [2.4, 3.9, 5.0], "RPBE": [-2.0, 0.3, 2.0], "range": [4.7, 3.9, 3.3], "range_without_RPBE": [0.3, 0.3, 0.3]}}, "backward": {"rev-vdW-DF2_zero_point_change_to_the_top_eV": -0.02, "rev-vdW-DF2_prefactor_over_the_top_at_300_°C_per_s": "5.1e+12", "log10_rate_constant_per_s": {"rev-vdW-DF2": [0.6, 2.7, 4.2], "r²SCAN+rVV10": [-0.4, 1.9, 3.5], "optB88-vdW": [0.6, 2.8, 4.3], "RPBE": [0.6, 2.7, 4.2], "range": [1.0, 0.9, 0.8], "range_without_RPBE": [1.0, 0.9, 0.8]}}, "from_the_gas": {"about": "Of an ideal gas that is trapped at every collision, and then either leaves or takes this step, on 15 sites a nm². It assumes a free way to where the path begins, which may be a ready hole in the layer, so the real chance may be orders of magnitude lower.", "collisions_per_site_and_s_at_10_Pa": [12000.0, 11000.0, 10000.0], "log10_chance_per_collision_if_the_way_in_is_free": {"rev-vdW-DF2": [-8.7, -7.6, -6.8], "r²SCAN+rVV10": [-7.2, -6.4, -5.8], "optB88-vdW": [-8.2, -7.2, -6.5], "RPBE": [-18.2, -15.5, -13.5], "range": [11.0, 9.1, 7.7], "range_without_RPBE": [1.5, 1.2, 1.0]}}}, "in_rev-vdW-DF2": {"apart": {"CO2*": "no bond to the slab", "CO*": "C to 1 Rh", "O*": "O to 3 Rh"}, "along_the_path": {"before": {"eV_against_the_top_on_the_structures_mesh": -0.56, "parting_O1–C2_Å": 1.26, "bonded": "O to 1 Rh; C to 1 Rh"}, "top": {"eV_against_the_top_on_the_structures_mesh": 0.0, "parting_O1–C2_Å": 1.8, "bonded": "O to 2 Rh; C to 1 Rh"}, "after": {"eV_against_the_top_on_the_structures_mesh": -1.13, "parting_O1–C2_Å": 3.25, "bonded": "O to 3 Rh; C to 1 Rh"}}, "at_the_top": {"bonds_to_the_slab_Å": {"O1–Rh(s)": [1.99, 2.04], "C2–Rh(s)": [1.95]}, "own_bonds_Å": {"C2–O3": 1.16}, "bader_charge_e": -0.63, "bader_charges_e": {"O1": -0.68, "C2": 1.11, "O3": -1.06}, "work_function_eV": {"the_layer_alone": 6.9, "with_it": 7.1}, "wavenumbers_cm-1": "423i 54 137 289 310 413 431 589 1917", "to_the_nearest_spectators_Å": ["O1–C(l) 3.06", "O1–C(l) 3.43", "C2–C(l) 4.00"], "structure_Å": "O1 0.00 0.00 1.46; C2 1.52 -0.92 1.78; O3 1.75 -1.04 2.92; Rh(s) -0.73 -1.21 -0.01; Rh(s) 0.59 1.05 -0.11; Rh(s) 1.98 -1.25 -0.08; C(l) -2.23 -2.10 1.41; C(l) -2.11 2.70 1.41; C(l) 3.29 2.64 1.40"}}, "notes": ["In RPBE the reactant lies above the free molecule at this structure, so barriers and rates from that state mean little there."], "run_times": ["a search for a fragment's layers with the learned potential PET-MAD (104 atoms): 1,546 s on 16 vCPUs (AMD EPYC).", "anneals by molecular dynamics, and relaxations with a learned potential, and not DFT (76 atoms): 81 s on one shared H100.", "relaxations with a learned potential, and not DFT (76 atoms): 2 s on one shared H100.", "rev-vdW-DF2 relaxation of a slab in our DFT code, 4 runs (76 atoms): 43 to 188 s each on 16 vCPUs (AMD EPYC).", "rev-vdW-DF2 single point on a slab in our DFT code, with a search for lower electronic states, 4 runs (76 to 79 atoms): 33 to 343 s each on 16 vCPUs (AMD EPYC).", "a search for a fragment's poses with the learned potential PET-MAD (67 atoms): 192 s on 16 vCPUs (AMD EPYC).", "a search for a step's saddles with the learned potential PET-MAD, 2 runs (67 to 79 atoms): 517 to 1,322 s each on 16 vCPUs (AMD EPYC, Intel Xeon).", "a search for a fragment's poses among spectators with the learned potential PET-MAD (79 atoms): 240 s on 16 vCPUs (AMD EPYC).", "rev-vdW-DF2 search for a saddle and its ends in our DFT code, with the learned potential PET-MAD choosing the steps (79 atoms): 1,084 s on 16 vCPUs (Intel Xeon).", "r²SCAN+rVV10 single point on a slab in our DFT code, with a search for lower electronic states, 2 runs (76 to 79 atoms): 181 to 191 s each on 16 vCPUs (AMD EPYC).", "optB88-vdW single point on a slab in our DFT code, with a search for lower electronic states, 2 runs (76 to 79 atoms): 56 to 118 s each on 16 vCPUs (AMD EPYC, Intel Xeon).", "RPBE single point on a slab in our DFT code, with a search for lower electronic states, 2 runs (76 to 79 atoms): 44 to 45 s each on 16 vCPUs (AMD EPYC).", "rev-vdW-DF2 force constants of an adsorbate by finite differences in our DFT code (79 atoms): 350 s on 16 vCPUs (AMD EPYC)."]}